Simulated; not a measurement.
{"formula": "Ti5Sn3N", "space_group": "P6_3/mcm", "property": "electric field gradients and quadrupole couplings", "method": {"name": "r²SCAN", "program": "dft", "known_error": "In our tests on 74 crystals, 83 quadrupole couplings of various elements lay typically 10% from the measured ones, and within 25% four times in five, though small ones can be far off."}, "notes": ["The gradients are for atoms at rest. Vzz is the tensor's principal value of largest size. A coupling is the size of eQVzz/h, for the isotope's tabulated quadrupole moment Q (Stone, IAEA, INDC(NDS)-0833, 2021). A site's number counts its element's sites in the structure's order.", "Spin–orbit coupling is left out, which can move the gradients at and beside Sn. In our tests it moved some heavy elements' by next to nothing, and Bi's in Bi₂Se₃ by over half."], "caution": "Some of these results are doubtful; see the notes after them.", "values": {"sites": {"Ti1": {"Vzz_1e21_V_per_m2": -4.26, "asymmetry": 0.0, "isotope": "49Ti", "quadrupole_coupling_size_MHz": 25.5, "highest_NQR_line_MHz": 5.46}, "Ti2": {"Vzz_1e21_V_per_m2": 0.13, "asymmetry": 0.98, "isotope": "49Ti", "quadrupole_coupling_size_MHz": 0.784, "highest_NQR_line_MHz": 0.15}, "Sn": {"Vzz_1e21_V_per_m2": -17.6, "asymmetry": 0.59}, "N": {"Vzz_1e21_V_per_m2": -1.13, "asymmetry": 0.0, "Vzz_axis": "along c", "isotope": "14N", "quadrupole_coupling_size_MHz": 0.561, "highest_NQR_line_MHz": 0.421}}}, "structure": {"cell": {"a": 8.016, "c": 5.411}, "sites": [["Ti", "4d", "1/3", "2/3", 0], ["Ti", "6g", 0.2103, 0, 0.25], ["Sn", "6g", 0.5946, 0, 0.25], ["N", "2b", 0, 0, 0]], "relaxed_in": "r²SCAN", "starting_structure": "a guess, made by putting other elements into a known structure and scaling its cell"}, "ground_state": {"method": "r²SCAN", "program": "dft", "energy_above_hull_meV_per_atom": 23, "magnetic_order": "none", "kind_of_order_is_decided_in_this_method": false}, "notes_on_the_results": {"notes": ["By Löwdin's projections, N's p orbital along the axis of Vzz holds 1.41 electrons, and the two across it 1.41 each on average. These counts move charge from anions to cations, so they compare only between sites with like neighbours, and to about 0.03 electron. In our tests an imbalance of under 0.2 electron followed the gradient poorly.", "At Ti1, Ti2 and Sn, a coarser mesh of k-points may change the gradient by up to a quarter, or by 0.04 × 10²¹ V/m² where it is small.", "Where the asymmetry is near 1, Vzz's sign and axis say little.", "The remaining notes are on the crystal's structure and ground state.", "The magnetic order is undecided, since the lowest states are too close to rank with confidence."]}, "run_times": {"this_property": ["r²SCAN single point with electric field gradients (18 atoms, 768 k-points): 20 s on 16 vCPUs (Intel Xeon).", "r²SCAN single point with electric field gradients (18 atoms, 324 k-points): 49 s on 4 vCPUs (Intel Xeon).", "r²SCAN single point (18 atoms, 324 k-points): 1.9 min on 4 vCPUs (Intel Xeon).", "Together these used 16 vCPU-minutes."]}}